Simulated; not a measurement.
{"formula": "YMnCo4", "space_group": "F-43m", "property": "magnetocrystalline anisotropy and orbital moments", "method": {"name": "r²SCAN with spin–orbit coupling, by second variation with a local stand-in for r²SCAN's exchange–correlation kernel in the spins' response", "program": "dft", "known_error": "We haven't tested its orbital moments against measurements."}, "notes": ["Orbital moments are means over a site's atoms, within atomic spheres, in second variation, and positive where parallel to the atom's spin.", "The finest k-mesh has 432 points, with 58 empty bands and a smearing of 0.1 eV.", "The remaining notes are on the crystal's structure and ground state.", "r²SCAN puts the magnetic metals Cr, Fe and Co too low in energy beside many of their compounds, so one that has been made can seem unstable, most of all where that element is among its competing phases.", "r²SCAN can give a metal moments that are too large, or that the real one lacks, and can choose the wrong order."], "structure": {"cell": {"a": 6.945}, "sites": [["Y", "4a", 0, 0, 0], ["Mn", "4c", 0.25, 0.25, 0.25], ["Co", "16e", 0.6242, 0.6242, 0.6242]], "relaxed_in": "r²SCAN", "starting_structure": "a calculated one from the Alexandria database"}, "values": {"anisotropy_constant_MJ_per_m3": null, "spin_magnetisation_T": 1.38, "orbital_moments_μB": {"spins along a": {"Y": -0.008, "Mn": 0.008, "Co": 0.089}}}, "ground_state": {"method": "r²SCAN", "program": "dft", "energy_above_hull_meV_per_atom": 32, "magnetic_order": "ferromagnetic"}, "notes_on_the_results": {"notes": ["Spin–orbit coupling is added to the collinear state by second variation. In r²SCAN the spin moments within atomic spheres are Y −0.26, Mn 3.93, Co 1.80 μB.", "The crystal and its order are cubic, so to second order in the coupling no direction is favoured. The fourth-order constant that is left isn't calculated. In a metal it is usually some hundredths of a MJ/m³, but can be much more where an atom has a large orbital moment.", "The remaining notes are on the crystal's structure and ground state.", "The search of magnetic orders also led to another form, with space group I-4m2 and 13.95 Å³ per atom, which is 4 meV per atom lower."]}, "run_times": {"this_property": ["r²SCAN single point with force-theorem magnetic anisotropy (6 atoms, 432 k-points, spin-polarised): 34 s on 4 vCPUs (AMD EPYC)."]}}